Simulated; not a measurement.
{"formula": "CdMnSe2", "space_group": "P3m1", "property": "relaxed structure and formation energy", "method": {"name": "r²SCAN+rVV10", "program": "dft"}, "notes": ["A learned potential took the relaxation's first steps, and DFT finished it. No distortion of lower symmetry was looked for, except any that an order of spins or orbitals brings, so the crystal may be unstable against one.", "The hull is built from a list of measured and predicted phases of these elements, in the same method. Most of those were relaxed by a learned potential and then loosely by DFT, which in a few left the potential's cell as it was.", "In our tests the cohesive energies of 22 transition metals missed by 0.4 eV per atom on average, and a compound carries its elements' errors in proportion.", "A label such as Se1 counts that element's sites, in the structure's order.", "The formation energy is relative to hcp Cd, antiferromagnetic δ-Mn (lower in r²SCAN+rVV10 than its usual form) and trigonal Se.", "The relaxed crystal is itself among the listed phases, one from the Materials Project.", "Its gap is called direct or indirect in the zone of the magnetic cell, which is 4 times as large as the crystal's primitive cell and folds its bands.", "Without a U, the gap in r²SCAN+rVV10 of a compound with moments on an open d shell can be several times too narrow.", "r²SCAN+rVV10 can choose the wrong magnetic order, or give one to a crystal that really has none."], "caution": "Some of these results are doubtful; see the notes after them.", "structure": {"cell": {"a": 4.215, "c": 6.898}, "sites": [["Cd", "1a", 0, 0, 0], ["Mn", "1b", "1/3", "2/3", 0.4915], ["Se", "1a", 0, 0, 0.3829], ["Se", "1b", "1/3", "2/3", 0.8577]], "relaxed_in": "r²SCAN+rVV10", "before_relaxation": {"source": "a calculated one from the Materials Project", "space_group": "P3m1", "cell": {"a": 4.269, "c": 6.917}, "sites": [["Cd", "1a", 0, 0, 0], ["Mn", "1b", "1/3", "2/3", 0.4935], ["Se", "1a", 0, 0, 0.3847], ["Se", "1b", "1/3", "2/3", 0.8606]]}}, "values": {"formation_energy_eV_per_atom": -0.805, "energy_above_hull_meV_per_atom": 23, "cohesive_energy_eV_per_atom": 3.35, "band_gap_eV": 1.68, "gap_is_direct": false, "least_direct_gap_eV": 1.72, "density_g_per_cm3": 5.09, "volume_Å3_per_atom": 26.54, "magnetic_order": "antiferromagnetic", "kind_of_order_is_decided_in_this_method": true, "net_moment_μB_per_formula_unit": 0.0, "dimensions_of_bonding": 3, "is_polar": true, "nearest_neighbours_Å": {"Mn–Se": 2.53, "Cd–Se": 2.62}, "neighbours": {"Cd": "4 Se (3 at 2.62 and 1 at 2.64 Å) [CdSe₄ tetrahedron]", "Mn": "4 Se (1 at 2.53 and 3 at 2.55 Å) [MnSe₄ tetrahedron]", "Se1": "3 Mn at 2.55 Å and 1 Cd at 2.64 Å", "Se2": "1 Mn at 2.53 Å and 3 Cd at 2.62 Å"}, "lowest_mixture_of_other_formulas": [{"formula": "CdSe", "space_group": "P6_3mc", "share_of_atoms": 0.5, "formation_energy_eV_per_atom": -0.726, "structure_is_from": "the Materials Project"}, {"formula": "MnSe", "space_group": "P6_3/mmc", "share_of_atoms": 0.5, "formation_energy_eV_per_atom": -0.93, "structure_is_from": "the Materials Project"}], "energy_above_that_mixture_meV_per_atom": 23}, "notes_on_the_results": {"notes": ["Through its 4 Se, Cd shares corners with 6 Cd (Cd–Se–Cd 107°) and 6 Mn. Through its 4 Se, Mn shares corners with 6 Cd and 6 Mn (Mn–Se–Mn 112°).", "Another structure of this formula, one built by analogy with a form of ZnMnSe₂, in space group R3m, is level with the crystal, and has nearly the same volume.", "A non-collinear magnetic order, of which none was calculated, is likely to be lower.", "In its magnetic order, a distortion strains the crystal by up to 0.2%, which is averaged out in the structure that is given."], "on_the_method": {"known_error": "On compounds with a large volume per atom in our tests, it missed measured formation enthalpies by 0.06 eV per atom and volumes by 1.7% on average. Its competing phases and elements may have used any of our builds. Put on one zero, their energies agreed within 0.13 meV per atom in nine of ten, but about one magnetic run in fifty ended in another state."}}, "run_times": {"relaxation_and_ground_state": ["r²SCAN+rVV10 single point, 6 runs (spin-polarised): from 10 s (4 atoms, 108 k-points) to 21 s (4 atoms, 450 k-points) on 4 vCPUs (Intel Xeon), summing to 94 s.", "r²SCAN+rVV10 single point, 6 runs (spin-polarised): from 4 s (8 atoms, 144 k-points, light settings) to 19 s (16 atoms, 144 k-points) on 16 vCPUs (AMD EPYC), summing to 54 s.", "r²SCAN+rVV10 relaxation (4 atoms, 240 k-points, spin-polarised, 4 steps): 25 s on 4 vCPUs (Intel Xeon).", "r²SCAN+rVV10 relaxation, 2 runs (spin-polarised, 5 steps): 6 s (8 atoms, 48 k-points) and 39 s (16 atoms, 24 k-points) on 16 vCPUs.", "r²SCAN+rVV10 single point with band energies, 2 runs (16 atoms, 144 k-points, spin-polarised): 21 s (bands at 10 k-points) and 33 s (bands at 71 k-points) on 16 vCPUs (AMD EPYC).", "Together these used 49 vCPU-minutes."]}}